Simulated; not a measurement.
{"material": "HfC on Ga₂AsP(001)", "family": "semiconductors under one contact", "design": {"semiconductor": "Ga2AsP", "face": "(001)", "contact": "HfC"}, "name": "HfC on Ga₂AsP(001)", "semiconductor": "Ga2AsP", "semiconductor_face": "(001)", "contact": "HfC", "contact_structure": "rock salt", "contact_space_group": "Fm-3m", "spin": "none, so any magnetic order is left out", "terminating_element": null, "segregated_element": null, "method": "Periodic cells of alternating semiconductor and contact, each with two interfaces and its own orientation of the contact, which takes the strain. The learned potential PET-MAD chose each cell's endings and arrangement. Our DFT code then relaxed all but the semiconductor's middle in r²SCAN (PAW, 480 eV). A barrier joins r²SCAN's Fermi level to the bulk's HSE06 band edges through the electrostatic potential in that middle, with spin–orbit coupling in the valence edge. It and the interface energy are means of the cell's two interfaces. The interface energy is against the bulk semiconductor and the strained contact, whose strain energy is the learned potential's, at the chemical potentials given, and against the pure element for any added atoms. A relaxation has settled once its forces are under 0.12 eV/Å and the next step promises under 0.03 eV, or once they are under 0.35 eV/Å and two steps have gained under 0.03 eV.", "check_against_measurements": {"summary": "The calculated electron barriers were compared with 84 published values, for cleanly laid metals and a few silicides on 16 semiconductors, and their difference between two semiconductors under one contact was 0.42 eV off (root mean square), or 0.38 eV without two partly finished cases. Diamond, SiC, GaN and ZnO were then set aside, as their barriers had been 0.6 to 1.2 eV off in separate checks of changing the contact, and on the other eleven it was 0.30 eV off, against 0.58 eV for predicting none, with barriers that were 0.16 eV too low on average, and nearly 0.4 eV on ZnS, ZnTe and CdTe. The difference between two contacts on one III–V crystal was worse than predicting none, and so was that between two nitrides or other such compounds on Si or Ge. On Ge, counting a later comparison, six of the seven contacts that were calculated under 0.35 eV measure 0.49 to 0.60. The ordered alloys, InAs, GaSb, AlSb, AlP, BP, BAs, BeTe, CdSe, the polar faces of CdS, compound contacts on any of these but Si and Ge, hole barriers, interface energies and the effect of changing the face are unchecked.", "properties": {"electron barrier": {"bar": "missed, with an error in a change of 0.42 eV, against a bar of 0.40 and 1.50 for predicting no change, once two partly finished cases are counted", "least_change_taken_as_resolved": "0.45 eV"}}, "failed": {"a barrier's change between two contacts on one III–V crystal": "an error in a change of 0.22 eV, against a bar of 0.40 and 0.17 for predicting no change", "a barrier's change between two nitrides or other such compounds on Si or Ge": "an error in a change of 0.36 eV, against a bar of 0.40 and 0.26 for predicting no change"}}, "notes": ["with one cell, the barrier is that of the arrangement found, and another search could give a different one", "arsenic's chemical potential is against its layers as r²SCAN relaxed them, which lie much further apart than in grey arsenic", "every interface is clean and at 0 K; the search lets the outer 3 to 4 Å of each crystal mix, which for a reactive metal can take up most or all of the contact, as that may be only 11 Å thick", "the search is short and can miss the lowest arrangement, and the barriers have no image lowering or band bending", "the k-mesh is shifted to leave out the zone's centre, so states at a band's very edge aren't sampled; a negative barrier means that the Fermi level lies in the band, and its size is rough", "VASP supplied the band edges' small steps from the k-mesh to the true extrema, and the spin–orbit shift", "Ga₂AsP is an ordered crystal, which stands for the alloy with equal parts"], "caution": "Some of these results are doubtful; see the notes after them.", "electron_barrier_eV": 0.75, "hole_barrier_eV": 1.06, "hse06_band_gap_eV": 1.81, "interface_energy_J_per_m2": 0.73, "values_are": "means over the cells", "cells_without_a_result": 0, "barrier_standard_error_eV": 0.14, "barrier_standard_error_is": "from the 0.14 eV by which such a contact's cells usually scatter", "chemical_potentials_against_the_elements_eV": {"Ga": -0.32, "As": -0.64, "P": -0.64, "Hf": -1.14, "C": -1.14}, "cells": [{"contact_face": "(111)", "contact_strains_percent": [1.6, -2.2], "area_angstrom2": 46.3, "formula": "C25As12Ga25Hf30P15", "electron_barrier_eV": 0.75, "hole_barrier_eV": 1.06, "interface_energy_J_per_m2": 0.73, "rough_electron_barriers_at_the_semiconductors_upper_and_lower_faces_from_the_field_in_its_middle_eV": [0.7, 0.8], "k_mesh": [6, 4, 1], "largest_force_eV_per_angstrom": 0.057, "relaxation_settled": true, "thickest_mixed_layer_angstrom": 0.0, "contact_atoms": 55, "contact_atoms_over_3.6_angstrom_from_the_semiconductors": 38, "structure_from_the_learned_potential": {"lattice_angstrom": [[3.93, 3.931, 0.0], [-7.861, 3.931, 0.0], [-4.043, 0.607, 39.285]], "species": ["Hf", "Hf", "Hf", "Hf", "Hf", "C", "C", "C", "C", "C", "Hf", "Hf", "Hf", "Hf", "Hf", "P", "P", "P", "Ga", "Ga", "Ga", "As", "As", "As", "Ga", "Ga", "Ga", "P", "P", "P", "Ga", "Ga", "Ga", "As", "As", "As", "Ga", "Ga", "Ga", "P", "P", "P", "Ga", "Ga", "Ga", "As", "As", "As", "Ga", "Ga", "Ga", "P", "P", "P", "Ga", "Ga", "Ga", "As", "As", "As", "Ga", "Ga", "Ga", "Ga", "P", "P", "P", "Hf", "Hf", "Hf", "Hf", "Hf", "C", "C", "C", "C", "C", "Hf", "Hf", "Hf", "Hf", "Hf", "C", "C", "C", "C", "C", "Hf", "Hf", "Hf", "Hf", "Hf", "C", "C", "C", "C", "C", "Hf", "Hf", "Hf", "Hf", "Hf", "C", "C", "C", "C", "C"], "cartesian_positions_angstrom": [[-0.228, 5.659, -17.763], [-3.377, 4.884, -17.748], [-1.002, 2.512, -17.749], [-6.503, 4.097, -17.736], [2.14, 3.316, -17.737], [-1.545, 4.327, -16.384], [-4.689, 3.59, -16.295], [-2.295, 1.194, -16.29], [-3.878, 6.729, -16.259], [0.825, 2.021, -16.251], [-2.848, 3.039, -15.215], [-2.038, 6.154, -15.132], [0.268, 3.86, -15.11], [-5.261, 5.434, -15.096], [-0.474, 0.646, -15.099], [-1.862, 4.203, -13.2], [2.018, 3.547, -13.193], [-6.054, 3.895, -13.186], [-3.932, 3.966, -11.923], [0.038, 3.911, -11.818], [3.89, 3.918, -11.748], [-3.884, 1.995, -10.465], [-3.934, 5.86, -10.39], [-0.034, 1.97, -10.376], [-1.934, 5.889, -9.001], [-5.904, 5.88, -8.96], [-1.983, 1.987, -8.941], [1.96, 3.928, -7.631], [-5.895, 3.914, -7.633], [-1.957, 3.947, -7.619], [-3.93, 3.936, -6.274], [-0.001, -0.002, -6.276], [0.005, 3.931, -6.268], [-3.93, 5.896, -4.842], [0.0, 1.965, -4.842], [0.0, 5.896, -4.842], [-5.896, 5.896, -3.402], [-1.965, 1.965, -3.402], [-1.965, 5.896, -3.402], [-5.896, 3.931, -2.06], [1.965, 3.931, -2.06], [-1.965, 3.931, -2.06], [-3.93, 3.931, -0.719], [0.0, 0.0, -0.719], [0.0, 3.931, -0.719], [-3.93, 5.896, 0.719], [0.0, 1.965, 0.719], [0.0, 5.896, 0.719], [-5.896, 5.896, 2.159], [-1.965, 1.965, 2.159], [-1.965, 5.896, 2.159], [-5.896, 3.931, 3.501], [1.965, 3.931, 3.501], [-1.965, 3.931, 3.501], [-3.93, 3.931, 4.842], [0.0, 0.0, 4.842], [0.0, 3.931, 4.842], [-4.03, 5.934, 6.361], [0.054, 1.933, 6.348], [-0.052, 5.895, 6.135], [-2.08, 2.085, 7.506], [-1.932, 5.808, 7.591], [0.703, 1.844, 8.722], [-4.538, 6.317, 8.744], [1.568, 4.266, 9.003], [-1.795, 3.904, 9.016], [-5.107, 3.455, 9.112], [-3.188, 2.667, 10.872], [-2.373, 5.809, 10.894], [-0.026, 3.46, 10.963], [3.134, 4.235, 11.019], [-5.544, 4.996, 11.035], [-0.565, 5.271, 12.103], [-3.693, 4.462, 12.118], [-1.356, 2.125, 12.123], [-6.837, 3.672, 12.169], [1.805, 2.924, 12.169], [-1.872, 3.954, 13.555], [-5.005, 3.158, 13.57], [1.279, 4.752, 13.571], [-4.21, 6.313, 13.59], [0.498, 1.608, 13.6], [-5.543, 4.99, 14.867], [-2.395, 5.776, 14.862], [-0.043, 3.424, 14.861], [3.102, 4.208, 14.868], [-3.184, 2.637, 14.86], [-1.354, 2.111, 16.228], [1.793, 2.897, 16.232], [-3.711, 4.466, 16.227], [-0.567, 5.252, 16.225], [-6.854, 3.682, 16.231], [0.473, 1.576, 17.561], [-4.244, 6.292, 17.56], [-1.885, 3.934, 17.56], [1.258, 4.721, 17.56], [-5.03, 3.148, 17.56], [-3.2, 2.618, 18.893], [-0.058, 3.407, 18.894], [-5.563, 4.976, 18.89], [-2.416, 5.763, 18.889], [3.087, 4.191, 18.891], [-1.379, 2.093, 20.261], [1.77, 2.881, 20.259], [-3.727, 4.446, 20.257], [-0.584, 5.228, 20.26], [-6.876, 3.661, 20.252]]}, "structure_relaxed_in_r2scan": {"lattice_angstrom": [[3.93, 3.931, 0.0], [-7.861, 3.931, 0.0], [-4.014, 0.597, 39.243]], "species": ["Hf", "Hf", "Hf", "Hf", "Hf", "C", "C", "C", "C", "C", "Hf", "Hf", "Hf", "Hf", "Hf", "P", "P", "P", "Ga", "Ga", "Ga", "As", "As", "As", "Ga", "Ga", "Ga", "P", "P", "P", "Ga", "Ga", "Ga", "As", "As", "As", "Ga", "Ga", "Ga", "P", "P", "P", "Ga", "Ga", "Ga", "As", "As", "As", "Ga", "Ga", "Ga", "P", "P", "P", "Ga", "Ga", "Ga", "As", "As", "As", "Ga", "Ga", "Ga", "Ga", "P", "P", "P", "Hf", "Hf", "Hf", "Hf", "Hf", "C", "C", "C", "C", "C", "Hf", "Hf", "Hf", "Hf", "Hf", "C", "C", "C", "C", "C", "Hf", "Hf", "Hf", "Hf", "Hf", "C", "C", "C", "C", "C", "Hf", "Hf", "Hf", "Hf", "Hf", "C", "C", "C", "C", "C"], "cartesian_positions_angstrom": [[-0.226, 5.681, -17.746], [-3.371, 4.888, -17.744], [-1.016, 2.543, -17.747], [-6.506, 4.109, -17.73], [2.128, 3.336, -17.733], [-1.551, 4.341, -16.367], [-4.684, 3.604, -16.289], [-2.311, 1.22, -16.293], [-3.876, 6.78, -16.23], [0.846, 2.043, -16.221], [-2.836, 3.063, -15.183], [-2.024, 6.173, -15.117], [0.256, 3.901, -15.094], [-5.246, 5.443, -15.095], [-0.488, 0.673, -15.105], [-1.82, 4.269, -13.171], [2.016, 3.604, -13.176], [-6.076, 3.944, -13.163], [-3.906, 3.9, -11.986], [0.055, 3.904, -11.807], [3.876, 3.906, -11.73], [-3.882, 1.984, -10.442], [-3.932, 5.816, -10.415], [-0.027, 1.962, -10.359], [-1.943, 5.878, -9.005], [-5.888, 5.871, -8.963], [-1.978, 1.987, -8.931], [1.965, 3.924, -7.628], [-5.895, 3.907, -7.631], [-1.958, 3.946, -7.61], [-3.932, 3.932, -6.282], [0.001, -0.003, -6.285], [0.007, 3.929, -6.276], [-3.93, 5.896, -4.842], [0.0, 1.965, -4.842], [0.0, 5.896, -4.842], [-5.896, 5.896, -3.402], [-1.965, 1.965, -3.402], [-1.965, 5.896, -3.402], [-5.896, 3.931, -2.06], [1.965, 3.931, -2.06], [-1.965, 3.931, -2.06], [-3.93, 3.931, -0.719], [0.0, 0.0, -0.719], [0.0, 3.931, -0.719], [-3.93, 5.896, 0.719], [0.0, 1.965, 0.719], [0.0, 5.896, 0.719], [-5.896, 5.896, 2.159], [-1.965, 1.965, 2.159], [-1.965, 5.896, 2.159], [-5.896, 3.931, 3.501], [1.965, 3.931, 3.501], [-1.965, 3.931, 3.501], [-3.93, 3.931, 4.842], [0.0, 0.0, 4.842], [0.0, 3.931, 4.842], [-4.02, 5.933, 6.357], [0.028, 1.942, 6.362], [-0.071, 5.896, 6.119], [-2.111, 2.111, 7.5], [-1.938, 5.799, 7.589], [0.73, 1.77, 8.752], [-4.582, 6.327, 8.752], [1.531, 4.324, 9.017], [-1.768, 3.904, 9.009], [-5.03, 3.38, 9.125], [-3.173, 2.656, 10.863], [-2.362, 5.8, 10.881], [-0.03, 3.458, 10.949], [3.135, 4.225, 10.993], [-5.53, 4.977, 10.992], [-0.562, 5.253, 12.104], [-3.692, 4.453, 12.111], [-1.337, 2.108, 12.121], [-6.825, 3.664, 12.151], [1.818, 2.92, 12.141], [-1.866, 3.949, 13.554], [-4.999, 3.156, 13.563], [1.28, 4.744, 13.573], [-4.207, 6.298, 13.578], [0.496, 1.594, 13.59], [-5.534, 4.988, 14.847], [-2.388, 5.773, 14.837], [-0.031, 3.417, 14.842], [3.114, 4.203, 14.847], [-3.172, 2.631, 14.839], [-1.343, 2.107, 16.219], [1.804, 2.893, 16.22], [-3.7, 4.462, 16.217], [-0.556, 5.249, 16.218], [-6.842, 3.679, 16.218], [0.488, 1.579, 17.538], [-4.228, 6.293, 17.536], [-1.868, 3.937, 17.535], [1.275, 4.723, 17.538], [-5.014, 3.148, 17.533], [-3.184, 2.619, 18.872], [-0.04, 3.408, 18.871], [-5.541, 4.982, 18.862], [-2.398, 5.768, 18.864], [3.108, 4.193, 18.865], [-1.352, 2.103, 20.24], [1.789, 2.889, 20.234], [-3.704, 4.448, 20.23], [-0.56, 5.239, 20.234], [-6.853, 3.669, 20.215]]}}], "notes_on_the_results": {"notes": ["in cell 1 the two interfaces together are rich in the semiconductor's anions, as the search could choose among a face's endings and add atoms; a real contact with fewer to draw on could have another barrier", "the chemical potentials given are in the middle of the range that the two crystals allow; the search could add or remove atoms at those, as if from a reservoir, and the interface energy includes what that gained; had the two crystals been their only source, with pure elements left over, the same cells would give about 2.3 J/m², or less if those elements reacted in turn"]}, "run_times": ["structure search with the learned potential PET-MAD, 5 runs (107 to 195 atoms): 638 to 963 s each on 16 vCPUs (AMD EPYC, Intel Xeon).", "r²SCAN relaxation in our DFT code (107 atoms): 207 s on 16 vCPUs (AMD EPYC).", "r²SCAN single point in our DFT code (107 atoms): 1,038 s on 16 vCPUs (Intel Xeon)."]}